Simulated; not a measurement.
{"formula": "FeNi6Ag", "space_group": "P4/mmm", "property": "orbital make-up of the electronic states", "method": {"name": "r²SCAN, with Löwdin's projections of the states", "program": "our DFT code", "known_error": "In our tests on 61 crystals, our DFT code and VASP agreed within 0.05 eV on a centre and 1 point on a share nine times in ten, but another choice of orbitals often changes a share by 10 to 60% of itself, and typically moves a centre by 0.1 eV, or by 0.3 for an early metal's d and 0.7 for a metal's p."}, "notes": ["Our DFT code projects the states on free atoms' orbitals, made orthogonal by Löwdin's method, and our own script averages over energy, so counts and shares are approximate.", "A shell's centre is the mean energy of the middle 80% of its filled states, over all its element's atoms, and its marks are the means around their 10% and 90% points. Its count includes its share of the bonds, so a formally empty shell has one too.", "Energies are from the Fermi level, and states are counted down to −12 eV. A shell may have gaps between its marks, so its centre is a mean and needn't be a level. Weight in a distant band can pull a mark far out, and the centre too.", "Densities of states are of both spins, and are converged to about 5%, except beside narrow peaks and in dips. Those at the Fermi level are averaged over about 0.1 eV, so beside a steep edge they take in its tail.", "The rest of the states lies in shells that aren't named, such as most elements' outer s, or in no orbital, as between the atoms. Most metals' empty p shells aren't projected on, so their neighbours' counts and shares take in part of that weight.", "The remaining notes are on the crystal's structure and ground state.", "r²SCAN puts the magnetic metals Cr, Fe and Co too low in energy beside many of their compounds, so one that has been made can seem unstable, most of all where that element is among its competing phases.", "r²SCAN can give a metal moments that are too large, or that the real one lacks, and can choose the wrong order."], "values": {"filled_shells": {"Fe 3d": {"electrons_per_atom": 6.6, "centre_eV": -3.54, "lower_mark_eV": -5.2, "upper_mark_eV": -1.2}, "Ni 3d": {"electrons_per_atom": 8.8, "centre_eV": -2.07, "lower_mark_eV": -4.0, "upper_mark_eV": -0.7}, "Ag 4d": {"electrons_per_atom": 9.8, "centre_eV": -5.46, "lower_mark_eV": -6.3, "upper_mark_eV": -2.8}}, "states_at_the_fermi_level_per_eV_per_atom": 0.76, "mean_states_per_eV_per_atom_in_ranges_from_the_fermi_level": {"−1.5 to 0 eV": 1.82, "−0.3 to 0 eV": 0.78, "0 to 0.3 eV": 0.73, "0 to 1.5 eV": 0.72}, "shares_at_the_fermi_level_percent": {"Ni 3d": 78, "Fe 3d": 4, "Ag 4d": 3, "the rest": 15}, "states_at_the_fermi_level_per_eV_per_atom_of_its_element": {"Fe 3d": 0.27, "Ni 3d": 0.79, "Ag 4d": 0.18}}, "structure": {"cell": {"a": 3.584, "c": 7.149}, "sites": [["Fe", "1a", 0, 0, 0], ["Ni", "1c", 0.5, 0.5, 0], ["Ni", "1d", 0.5, 0.5, 0.5], ["Ni", "4i", 0, 0.5, 0.2354], ["Ag", "1b", 0, 0, 0.5]], "relaxed_in": "r²SCAN", "starting_structure": "a guess, made by putting other elements into a known structure and scaling its cell"}, "ground_state": {"method": "r²SCAN", "program": "our DFT code", "energy_above_hull_meV_per_atom": 134, "magnetic_order": "ferromagnetic"}, "notes_on_the_results": {"notes": ["Within 1.5 eV of the Fermi level the density of states, per eV and atom and averaged over about 0.1 eV, is highest (3.48) at −1.20 eV. It stays above half of that from −2.68 to −0.93 eV, which reaches beyond those 1.5 eV. Within 1.5 eV of the Fermi level it is lowest (0.31) at +0.70 eV."]}, "run_times": {"this_property": ["Our DFT code, r²SCAN single point with density of states (8 atoms, 500 k-points, 2,916-point k-mesh for the density of states, spin-polarised): 30 s on 16 vCPUs (AMD EPYC)."]}}